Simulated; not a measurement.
{"formula": "Co7P4", "space_group": "P-6m2", "property": "magnetic moments under pressure", "method": {"name": "r²SCAN, from cells of slightly less and more volume with the shape and atoms relaxed, at 0 K", "program": "dft", "known_error": "In our tests of r²SCAN on three strongly magnetic metals, the net moment's fall with pressure was within 12% of the measured one in two of them, but three times too small in YFe₂, and in 29 crystals whose d ln m/d ln V was 1 or more, another meta-GGA found no magnetic order in half, and typically differed by a factor of two in the rest."}, "notes": ["The remaining notes are on the crystal's structure and ground state.", "r²SCAN puts the magnetic metals Cr, Fe and Co too low in energy beside many of their compounds, so one that has been made can seem unstable, most of all where that element is among its competing phases.", "r²SCAN can give a metal moments that are too large, or that the real one lacks, and can choose the wrong order."], "caution": "Some of these results are doubtful; see the notes after them.", "structure": {"cell": {"a": 6.505, "c": 3.256}, "sites": [["Co", "1a", 0, 0, 0], ["Co", "3j", 0.5362, 0.4638, 0], ["Co", "3k", 0.1973, 0.8027, 0.5], ["P", "1c", "1/3", "2/3", 0], ["P", "3k", 0.8195, 0.1805, 0.5]], "relaxed_in": "r²SCAN", "starting_structure": "a calculated one from the Alexandria database"}, "values": {"log_moment_slope_with_log_volume": 2.27, "hydrostatic_bulk_modulus_GPa": 222}, "ground_state": {"method": "r²SCAN", "program": "dft", "energy_above_hull_meV_per_atom": 69, "magnetic_order": "antiferromagnetic"}, "notes_on_the_results": {"notes": ["Those differ slightly, which adds to the error of any difference between the runs, and can by itself fail a check.", "With 2% less and more volume (steps of 0.02 in ln V), and the shape and atoms relaxed, in the same magnetic order, the pressure changes by +4.67 and −4.23 GPa, which is a bulk modulus of 222 GPa. Each 1% of volume changes a by 0.30% and c by 0.40%.", "The integral of the spin density's size, which is 0.39 μB per atom, changes by −4.34% when squeezed and by +4.75% when stretched, so d ln m/d ln V is 2.27.", "Its elastic constants didn't settle whether the structure is mechanically stable, and these results are for it with its symmetry kept.", "The remaining notes are on the crystal's structure and ground state.", "In its magnetic order, a distortion strains the crystal by up to 0.7% and shifts atoms by up to 0.04 Å, which is averaged out in the structure that is given."]}, "run_times": {"this_property": ["r²SCAN relaxation in a fixed cell, 6 runs (22 atoms, 432 k-points, spin-polarised, 6 steps): 4.2 to 10 min each on 16 vCPUs (Intel Xeon), summing to 38 min.", "r²SCAN relaxation in a fixed cell, 6 runs (22 atoms, 432 k-points, spin-polarised): from 7.3 min (2 steps) to 16 min (5 steps) on 32 vCPUs (Intel Xeon), summing to 72 min.", "Together these used 48 vCPU-hours."]}}